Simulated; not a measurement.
{"formula": "CoCd4Po5", "space_group": "I-4", "property": "band gap", "method": {"name": "HSE06, without phonons or spin–orbit coupling", "program": "dft", "known_error": "In our tests on 44 magnetic insulators of 3d metals, HSE06 missed the measured gap, mostly an edge of absorption, by 0.7 eV on average, and was usually too wide."}, "notes": ["Whether the gap is direct is judged in the zone of the magnetic cell, which is twice as large as the crystal's primitive cell and folds its bands.", "Spin–orbit coupling, which is left out, may narrow or close this gap.", "In our tests on 27 insulators with polonium, it took 0.7 eV off the gap in the median, and up to 1.5.", "HSE06 can open a false gap in a magnetic chalcogenide, pnictide or intermetallic compound of V, Cr, Fe, Co or Ni that is really a metal, or make a real gap far too wide: in one of our tests three times the measured one.", "HSE06 with spin–orbit coupling isn't set up here for magnets.", "The remaining notes are on the crystal's structure and ground state.", "Nearly all the compounds of Po from which the hull is built are copies of like elements' compounds, so a missing competing phase is likelier than usual.", "r²SCAN puts the magnetic metals Cr, Fe and Co too low in energy beside many of their compounds, so one that has been made can seem unstable, most of all where that element is among its competing phases.", "r²SCAN+rVV10 can choose the wrong magnetic order, or give one to a crystal that really has none."], "structure": {"cell": {"a": 10.409, "c": 6.594}, "sites": [["Co", "2a", 0, 0, 0], ["Cd", "8g", 0.1003, 0.2944, 0.5005], ["Po", "2c", 0, 0.5, 0.25], ["Po", "8g", 0.0929, 0.8111, 0.7702]], "relaxed_in": "r²SCAN+rVV10", "starting_structure": "a calculated one, made by putting other elements into a structure from the Materials Project or the Crystallography Open Database, with its cell estimated from like compounds, by learned potentials and a fit to DFT's volumes"}, "values": {"band_gap_eV": 0.73, "gap_type": "direct", "least_direct_gap_eV": 0.73, "band_gap_with_spin_orbit_eV": null}, "ground_state": {"method": "r²SCAN+rVV10", "program": "dft", "energy_above_hull_meV_per_atom": 81, "band_gap_eV": 0.45, "band_gap_with_spin_orbit_eV": 0.0, "magnetic_order": "antiferromagnetic"}, "notes_on_the_results": {"notes": ["The remaining notes are on the crystal's structure and ground state.", "Two compounds that might be among its lowest competing phases, Co₇Po₁₀ (structure by analogy, space group P-1, with 34 atoms in its primitive cell) and Co₁₉Po₃₄ (structure by analogy, space group P-1, with 53 atoms in its primitive cell), went uncalculated, so the energy above the hull may be too low."]}, "run_times": {"this_property": ["HSE06 single point with band energies (20 atoms, 12 k-points, bands at 4 k-points, spin-polarised): 4.5 min on 32 vCPUs (Intel Xeon).", "HSE06 single point (20 atoms, 12 k-points, spin-polarised): 96 s on 32 vCPUs (Intel Xeon).", "Together these used 3.2 vCPU-hours."]}}